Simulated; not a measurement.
{"formula": "CrVO3", "space_group": "R3c", "property": "band gap", "method": {"name": "HSE06, without phonons or spin–orbit coupling", "program": "dft", "known_error": "In our tests on 44 magnetic insulators of 3d metals, HSE06 missed the measured gap, mostly an edge of absorption, by 0.7 eV on average, and was usually too wide."}, "notes": ["HSE06's band edges were sought on its k-mesh, at points where the ground state's bands lie at or near their edges, and where its own levels pointed to a narrower gap. So a place that symmetry doesn't fix is usually taken from those bands, and is only rough.", "Excitations within a partly filled d shell can absorb light far below this gap.", "Coordinates of k are in the reciprocal axes of the conventional cell.", "The remaining notes are on the crystal's structure and ground state.", "r²SCAN+U can choose the wrong magnetic order, or give one to a crystal that really has none."], "caution": "The crystal's structure or ground state is in some doubt; see the notes after the results.", "values": {"band_gap_eV": 3.03, "gap_type": "indirect, but nearly direct", "valence_top_at": "near k = (0.33, 0.17, 0.8)", "conduction_bottom_at": "near k = (0.25, 0.33, 0.67)", "least_direct_gap_eV": 3.06, "least_direct_gap_at": "near k = (0.32, 0.26, 0.8)", "sizes_of_the_largest_moments_within_atomic_spheres_μB": {"Cr": 2.42, "V": 1.5}}, "structure": {"cell": {"a": 4.991, "c": 13.795}, "sites": [["Cr", "6a", 0, 0, 0], ["V", "6a", 0, 0, 0.1975], ["O", "18b", 0.0052, 0.3093, 0.0968]], "relaxed_in": "r²SCAN+U (U = 1 eV on Cr and 1 eV on V)", "starting_structure": "a calculated one from the Materials Project"}, "ground_state": {"method": "r²SCAN+U", "program": "dft", "energy_above_hull_meV_per_atom": 8, "band_gap_eV": 1.54, "magnetic_order": "antiferromagnetic", "kind_of_order_is_decided_in_this_method": false}, "notes_on_the_results": {"notes": ["At their nearest, the two edges' k-points lie 0.22 Å⁻¹ apart.", "The remaining notes are on the crystal's structure and ground state.", "The magnetic order is undecided, since the runs disagree on how the lowest states rank.", "In rougher runs, whose k-points may differ, another magnetic order has nearly the lowest one's energy, and a gap in r²SCAN+U that is about 0.7 eV narrower."]}, "run_times": {"this_property": ["HSE06 single point with band energies (10 atoms, 108 k-points, bands at 8 k-points, spin-polarised): 32 s on 16 vCPUs (AMD EPYC)."]}}